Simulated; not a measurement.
{"formula": "Ca7Sb3N2", "space_group": "Cmmm", "property": "relaxed structure and formation energy", "method": {"name": "r²SCAN", "program": "dft", "known_error": "On layered and molecular crystals in our tests, it missed measured formation enthalpies by 0.09 eV per atom on average, and without dispersion forces made volumes 4% too large. Its competing phases and elements may have used any of our builds. Put on one zero, their energies agreed within 0.13 meV per atom in nine of ten, but about one magnetic run in fifty ended in another state."}, "notes": ["A learned potential took the relaxation's first steps, and DFT finished it. No distortion of lower symmetry was looked for, except any that an order of spins or orbitals brings, so the crystal may be unstable against one.", "The values with spin–orbit coupling rest on a further run, with no atom moved. All the others leave it out.", "The hull is built from a list of measured and predicted phases of these elements, in the same method. Most of those were relaxed by a learned potential and then loosely by DFT, which in a few left the potential's cell as it was.", "The states at the Fermi level are averaged over about 0.1 eV.", "A label such as Ca1 counts that element's sites, in the structure's order.", "The formation energy is relative to fcc Ca, rhombohedral Sb and N₂ molecules."], "caution": "Some of these results are doubtful; see the notes after them.", "structure": {"cell": {"a": 4.867, "b": 25.056, "c": 4.759}, "sites": [["Ca", "2a", 0, 0, 0], ["Ca", "4i", 0, 0.1935, 0], ["Ca", "4i", 0, 0.4026, 0], ["Ca", "4j", 0, 0.0967, 0.5], ["Sb", "2c", 0.5, 0, 0.5], ["Sb", "4j", 0, 0.3124, 0.5], ["N", "4i", 0, 0.0976, 0]], "relaxed_in": "r²SCAN", "before_relaxation": {"source": "a calculated one from the Alexandria database", "space_group": "Cmmm", "cell": {"a": 4.891, "b": 25.136, "c": 4.787}, "sites": [["Ca", "2a", 0, 0, 0], ["Ca", "4i", 0, 0.1939, 0], ["Ca", "4i", 0, 0.4023, 0], ["Ca", "4j", 0, 0.097, 0.5], ["Sb", "2c", 0.5, 0, 0.5], ["Sb", "4j", 0, 0.3114, 0.5], ["N", "4i", 0, 0.098, 0]]}}, "values": {"formation_energy_eV_per_atom": -1.189, "energy_above_hull_meV_per_atom": 76, "cohesive_energy_eV_per_atom": 3.84, "band_gap_eV": 0.0, "states_at_fermi_level_per_eV_per_atom": 0.35, "unenhanced_sommerfeld_coefficient_mJ_per_K2_per_mol_of_atoms": 0.82, "density_g_per_cm3": 3.86, "volume_Å3_per_atom": 24.18, "magnetic_order": "none", "formation_energy_with_spin_orbit_eV_per_atom": -1.191, "band_gap_with_spin_orbit_eV": 0.0, "states_at_fermi_level_with_spin_orbit_per_eV_per_atom": 0.33, "dimensions_of_bonding": 2, "is_polar": false, "nearest_neighbours_Å": {"Ca–N": 2.38, "Ca–Sb": 3.28}, "neighbours": {"Ca1, Ca3 and Ca4": "2 N at 2.38 to 2.45 Å (179 to 180° apart), 8 Ca at 3.40 to 3.45 Å and 4 Sb at 3.28 to 3.43 Å", "Ca2": "1 N at 2.40 Å, 6 Ca (2 at 3.40, 2 at 3.42 and 2 at 3.73 Å) and 6 Sb (4 at 3.41 and 2 at 3.81 Å)", "Sb1": "12 Ca (4 at 3.40, 4 at 3.41 and 4 at 3.43 Å) [cuboctahedron]", "Sb2": "10 Ca at 3.28 to 3.81 Å", "N": "6 Ca at 2.38 to 2.45 Å [NCa₆ octahedron]"}, "shortest_distances_of_other_pairs_Å": {"Sb–Sb": 3.96}, "lowest_mixture_of_other_formulas": [{"formula": "Ca3SbN", "space_group": "Pm-3m", "share_of_atoms": 0.833, "formation_energy_eV_per_atom": -1.299, "structure_is_from": "the Materials Project"}, {"formula": "CaSb", "space_group": "P-62m", "share_of_atoms": 0.167, "formation_energy_eV_per_atom": -1.098, "structure_is_by_analogy": true}], "energy_above_that_mixture_meV_per_atom": 76}, "notes_on_the_results": {"notes": ["The strongest bonds, judged by their lengths, form layers, and the shortest contact between those is Ca–Ca at 3.73 Å.", "Another structure of this formula, one from Alexandria in space group I4/mmm, lies 47 meV per atom below the crystal. That structure has a formation energy of −1.237 eV per atom and 24.7 Å³ per atom, and is listed with 12 atoms in its primitive cell. On its own mesh of k-points, that structure's gap is zero in r²SCAN.", "No moments survive from a start with parallel spins.", "The Ca–Ca contact of 3.73 Å isn't counted as a bond, but is at most 5% longer than the bonds in Ca metal, so the crystal's bonding may well be three-dimensional after all."]}, "run_times": {"relaxation_and_ground_state": ["The learned potential PET-MAD, first guess at the structure, which DFT may not use (12 atoms): 13 s on 4 vCPUs (AMD EPYC).", "r²SCAN single point, 4 runs (12 atoms): from 16 s (100 k-points, light settings) to 45 s (280 k-points) on 4 vCPUs (Intel Xeon), summing to 1.8 min.", "r²SCAN relaxation (12 atoms, 128 k-points, 5 steps): 9 s on 16 vCPUs (Intel Xeon).", "r²SCAN single point with band energies (12 atoms, 168 k-points, bands at 150 k-points): 17 s on 16 vCPUs (Intel Xeon).", "r²SCAN single point with density of states (12 atoms, 60 k-points, 480-point k-mesh for the density of states): 18 s on 16 vCPUs (Intel Xeon).", "r²SCAN+SOC single point with density of states (12 atoms, 60 k-points, 480-point k-mesh for the density of states): 30 s on 16 vCPUs (Intel Xeon).", "Together these used 28 vCPU-minutes."]}}